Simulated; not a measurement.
{"formula": "SrCa3Te4", "space_group": "Cmmm", "property": "self-trapping of a carrier as a small polaron", "of": {"carrier": "electron"}, "method": {"name": "r²SCAN+rVV10 supercell at one k-point, searched from several distortions in PBEsol, with the carrier's self-interaction avoided by taking its energy from an orbital of the distorted, neutral cell and its forces from a run with a twentieth of it", "program": "VASP 6.6.1, with our DFT code for the permittivities", "known_error": "In 34 cases in oxides and halides, of which only three were free holes, it agreed with measurement on whether a carrier traps itself."}, "notes": ["A starting distortion around a single atom was calculated for Ca and Sr, and for no other element.", "Only a few of the crystal's bonds and sites were distorted, so a trap elsewhere isn't ruled out.", "The values leave out spin–orbit coupling.", "The remaining notes are on the crystal's structure and ground state.", "The gap in r²SCAN+rVV10 is typically 20 to 30% too narrow, by our tests.", "With spin–orbit coupling a gap in r²SCAN+rVV10 is usually too narrow, so it needn't be nearer the real one than the gap without."], "values": {"trapping_energy_eV": 0.0}, "structure": {"cell": {"a": 9.095, "b": 12.858, "c": 4.545}, "sites": [["Sr", "2a", 0, 0, 0], ["Ca", "2b", 0.5, 0, 0], ["Ca", "4f", 0.25, 0.25, 0.5], ["Te", "4h", 0.2586, 0, 0.5], ["Te", "4i", 0, 0.2543, 0]], "relaxed_in": "r²SCAN+rVV10", "starting_structure": "a calculated one from the Alexandria database"}, "ground_state": {"method": "r²SCAN+rVV10", "program": "our DFT code", "energy_above_hull_meV_per_atom": 9, "magnetic_order": "none"}, "notes_on_the_results": {"notes": ["The supercell has 48 atoms, and its images lie 12.0 Å apart. In that cell, at one mean-value k-point, away from Γ, VASP relaxed three starting distortions with PBEsol, in which none bound the electron, and then the likeliest of them with r²SCAN+rVV10. In r²SCAN+rVV10, at that k-point, the undistorted cell's lowest empty orbital is 66% on Ca, 17% on Sr and 17% on Te, counting only what lies within spheres about the atoms, which would miss much of it if it is s-like.", "No self-trapped electron was found. From the likeliest starting structure it spread too far to count as localised in both functionals, even when the forces that it exerts on the atoms were artificially increased. So the trapping energy is given as 0. A large polaron, wider than the cell, isn't ruled out."]}, "run_times": {"this_property": ["Our DFT code, r²SCAN single point, 2 runs (8 atoms): 9 s (32 k-points) and 18 s (128 k-points) on 4 vCPUs (AMD EPYC).", "Our DFT code, r²SCAN single point with band energies, 2 runs (8 atoms, 32 k-points): 10 s (bands at 15 k-points) and 16 s (bands at 63 k-points) on 4 vCPUs (AMD EPYC).", "Our DFT code, r²SCAN DFPT Γ-point phonons, permittivity and Born charges with their ground state (8 atoms, 54 k-points, further k-points of its own for the field's response): 1.9 min on 16 vCPUs (Intel Xeon)."]}}